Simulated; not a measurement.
{"formula": "Ta12MoO33", "space_group": "C2", "property": "effective masses", "method": {"name": "r²SCAN without spin–orbit coupling or phonons, as the bare bands' conductivity masses, averaged over each edge's carriers at 300 K", "program": "The DFT code and BoltzTraP2 26.3.1", "known_error": "We have no test on bands as narrow as its holes', whose masses depend strongly on the functional, and whose real carriers often hop as small polarons, while in our tests the electrons' masses of 12 semiconductors were 8% off HSE06's."}, "notes": ["A carrier's mass is the harmonic mean over directions.", "The distance to the next band is the least at one k-point, among the states within 0.1 eV of the edge.", "A density-of-states mass gives the effective density of states at 300 K, and can lie under the conductivity mass where a band isn't parabolic.", "Values are capped at 50 mₑ. A heavier mass is only rough, and the interpolation's noise can make it far too light.", "Coordinates of k are in the reciprocal axes of the conventional cell.", "The remaining notes are on the crystal's structure and ground state.", "The gap in r²SCAN is typically 20 to 30% too narrow, by our tests."], "caution": "Some of these results are doubtful; see the notes after them.", "values": {"electron_mass_mₑ": 0.9, "electron_masses_by_direction_mₑ": {"along b": 0.47, "at 6° from the normal to the ab plane": 1.2, "at 6° from a": 2.5}, "electron_density_of_states_mass_mₑ": 0.95, "effective_density_of_conduction_states_at_300_K_per_cm3": 2.3e+19, "conduction_bottom_at": "Γ", "distance_to_the_next_conduction_band_eV": 0.05, "hole_mass_mₑ": 12, "hole_masses_by_direction_mₑ": {"along b": 4.1, "at 3° from the normal to the ab plane": "over 50", "at 3° from a": "over 50"}, "hole_density_of_states_mass_mₑ": 8.2, "effective_density_of_valence_states_at_300_K_per_cm3": 5.9e+20, "valence_top_at": "zone-boundary point k = (0.5, 0.5, 0)", "distance_to_the_next_valence_band_eV": 0.23}, "structure": {"cell": {"a": 22.381, "b": 3.821, "c": 17.799, "beta": 123.43}, "sites": [["Ta", "4c", 0.035, 0.0015, 0.2862], ["Ta", "4c", 0.0831, 0, 0.6192], ["Ta", "4c", 0.1305, 0.504, 0.2322], ["Ta", "4c", 0.1337, 0.9953, 0.955], ["Ta", "4c", 0.2016, 0.0007, 0.5263], ["Ta", "4c", 0.2474, 0.4982, 0.1372], ["Mo", "2a", 0, 0.2481, 0], ["O", "2b", 0, -0.0002, 0.5], ["O", "4c", 0.0241, 0.0008, 0.6738], ["O", "4c", 0.0337, 0.5005, 0.0982], ["O", "4c", 0.049, -0.0001, 0.8442], ["O", "4c", 0.0504, 0.5015, 0.2696], ["O", "4c", 0.0719, 0.999, 0.0135], ["O", "4c", 0.0898, 0.5, 0.6311], ["O", "4c", 0.1058, 0.002, 0.2307], ["O", "4c", 0.1225, 0.0011, 0.4029], ["O", "4c", 0.1472, 0.0004, 0.5739], ["O", "4c", 0.1492, 0.4976, 0.9905], ["O", "4c", 0.1751, -0.0009, 0.7498], ["O", "4c", 0.1786, 0.4992, 0.1748], ["O", "4c", 0.1969, -0.0015, 0.9183], ["O", "4c", 0.2074, 0.501, 0.3491], ["O", "4c", 0.2218, 0.5008, 0.5189], ["O", "4c", 0.2233, -0.0019, 0.1013]], "relaxed_in": "r²SCAN", "starting_structure": "a calculated one from the Materials Project"}, "ground_state": {"method": "r²SCAN", "program": "dft", "energy_above_hull_meV_per_atom": 0, "magnetic_order": "none"}, "notes_on_the_results": {"notes": ["Holes, whose edge lies at the zone-boundary point k = (0.5, 0.5, 0): 4.09 mₑ along b, 18000 at 3° from the normal to the ab plane and over 100000 at 3° from a, with a harmonic mean of 12.3. Their density-of-states mass, with all bands and valleys, is 8.20 mₑ. At the edge's own wavevector, the next band lies 0.33 eV lower. Among the states within 0.1 eV of the edge, that vertical distance falls to about 0.23 eV.", "HSE06 puts the valence top at zone-boundary point k = (0.5, 0.5, −0.5), so the holes' masses may differ from these."]}, "run_times": {"this_property": ["r²SCAN single point with band energies, 6 runs (46 atoms, 24 k-points): from 19 s (bands at 1 k-point) to 4.0 min (bands at 320 k-points) on 16 vCPUs (AMD EPYC), summing to 14 min.", "BoltzTraP2, band interpolation and Boltzmann transport (46 atoms, 7 bands, 412 irreducible k-points): 3 s on 4 vCPUs (AMD EPYC).", "Together these used 3.7 vCPU-hours."]}}